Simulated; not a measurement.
{"formula": "Al2Se3", "space_group": "P3m1", "property": "electric field gradients and quadrupole couplings", "method": {"name": "r²SCAN+rVV10", "program": "dft", "known_error": "In our tests on 74 crystals, 83 quadrupole couplings of various elements lay typically 10% from the measured ones, and within 25% four times in five, though small ones can be far off."}, "notes": ["The gradients are for atoms at rest. Vzz is the tensor's principal value of largest size. A coupling is the size of eQVzz/h, for the isotope's tabulated quadrupole moment Q (Stone, IAEA, INDC(NDS)-0833, 2021). A site's number counts its element's sites in the structure's order.", "The remaining notes are on the crystal's structure and ground state.", "The gap in r²SCAN+rVV10 is typically 20 to 30% too narrow, by our tests."], "caution": "The crystal's structure or ground state is in some doubt; see the notes after the results.", "values": {"sites": {"Al1": {"Vzz_1e21_V_per_m2": -1.55, "asymmetry": 0.0, "Vzz_axis": "along c (towards a neighbouring Se)", "isotope": "27Al", "quadrupole_coupling_size_MHz": 5.5, "highest_NQR_line_MHz": 1.65}, "Al2": {"Vzz_1e21_V_per_m2": 1.11, "asymmetry": 0.0, "Vzz_axis": "along c", "isotope": "27Al", "quadrupole_coupling_size_MHz": 3.93, "highest_NQR_line_MHz": 1.18}, "Se1": {"Vzz_1e21_V_per_m2": 14.6, "asymmetry": 0.0}, "Se2": {"Vzz_1e21_V_per_m2": -9.6, "asymmetry": 0.0}, "Se3": {"Vzz_1e21_V_per_m2": -9.48, "asymmetry": 0.0}}}, "structure": {"cell": {"a": 3.751, "c": 9.421}, "sites": [["Al", "1a", 0, 0, 0], ["Al", "1b", "1/3", "2/3", 0.4106], ["Se", "1a", 0, 0, 0.2471], ["Se", "1b", "1/3", "2/3", 0.8849], ["Se", "1c", "2/3", "1/3", 0.5415]], "relaxed_in": "r²SCAN+rVV10", "starting_structure": "a calculated one from the Alexandria database"}, "ground_state": {"method": "r²SCAN+rVV10", "program": "dft", "energy_above_hull_meV_per_atom": 22, "magnetic_order": "none"}, "notes_on_the_results": {"notes": ["By Löwdin's projections, Al1's p orbital along the axis of Vzz holds 0.58 electrons, and the two across it 0.54 each on average; Al2's p orbital along the axis of Vzz holds 0.57 electrons, and the two across it 0.58 each on average. These counts move charge from anions to cations, so they compare only between sites with like neighbours, and to about 0.03 electron. In our tests an imbalance of under 0.2 electron followed the gradient poorly.", "The remaining notes are on the crystal's structure and ground state.", "The crystal's relaxation began in space group Cm with 5 atoms in the primitive cell, and ended within 0.03 Å of the higher symmetry of space group P3m1.", "The crystal lies 22 meV per atom above another structure of this formula, one built by analogy with a form of GaCrSe₃, in space group Pnma.", "Another structure of this formula, a measured one (COD 2310488) in space group Cc, lies 16 meV per atom below the crystal."]}, "run_times": {"this_property": ["r²SCAN+rVV10 single point with electric field gradients (5 atoms, 336 k-points): 11 s on 4 vCPUs (AMD EPYC).", "r²SCAN+rVV10 single point (5 atoms, 336 k-points): 14 s on 4 vCPUs (AMD EPYC).", "Together these used 1.7 vCPU-minutes."]}}